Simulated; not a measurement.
{"formula": "Ba5V3O12Cl", "space_group": "P6_3/m", "property": "band gap under pressure", "method": {"name": "r²SCAN, from cells of slightly less and more volume with the shape and atoms relaxed, at 0 K", "program": "dft", "known_error": "In our tests of r²SCAN on nine mostly stiff crystals without moments, the gap's dE/d ln V was on average 1.0 eV from the measured one and its dE/dP 7 meV per GPa, though a soft crystal's error per GPa can be many times that."}, "notes": ["The remaining notes are on the crystal's structure and ground state.", "In our tests on thirteen oxides of pentavalent V, the gap in r²SCAN was from 13% narrower than the measured one to 30% wider, and more often wider."], "caution": "Some of these results are doubtful; see the notes after them.", "values": {"gap_slope_with_pressure_meV_per_GPa": 6.9, "gap_slope_with_log_volume_eV": -0.42, "least_direct_gap_slope_with_log_volume_eV": -0.67, "hydrostatic_bulk_modulus_GPa": 60.3}, "structure": {"cell": {"a": 10.58, "c": 7.756}, "sites": [["Ba", "4f", "1/3", "2/3", 0.0013], ["Ba", "6h", 0.0101, 0.257, 0.25], ["V", "6h", 0.4058, 0.3706, 0.25], ["O", "6h", 0.1518, 0.6722, 0.25], ["O", "6h", 0.5306, 0.1239, 0.25], ["O", "12i", 0.0964, 0.3558, 0.5742], ["Cl", "2b", 0, 0, 0]], "relaxed_in": "r²SCAN", "starting_structure": "a measured one from the Crystallography Open Database"}, "ground_state": {"method": "r²SCAN", "program": "dft", "energy_above_hull_meV_per_atom": 0, "band_gap_eV": 4.4, "magnetic_order": "none"}, "notes_on_the_results": {"notes": ["With 2% less and more volume (steps of 0.02 in ln V), and the shape and atoms relaxed, the pressure changes by +1.28 and −1.13 GPa, which is a bulk modulus of 60.3 GPa. Each 1% of volume changes a by 0.40% and c by 0.19%.", "The r²SCAN gap changes by +9 meV when squeezed and by −8 meV when stretched, so dE/d ln V is −0.42 eV and dE/dP is 6.9 meV per GPa.", "The least direct gap changes by +14 meV when squeezed and by −13 meV when stretched, so its dE/d ln V is −0.67 eV and its dE/dP is 11.1 meV per GPa.", "A slope of under 1 eV in the volume is within the method's error, so even its sign is unsure."]}, "run_times": {"this_property": ["r²SCAN relaxation in a fixed cell, 5 runs (42 atoms, 80 k-points): from 11 s (1 step) to 1.7 min (6 steps) on 16 vCPUs, summing to 3.2 min.", "r²SCAN single point with band energies, 3 runs (42 atoms, 3×3×3 k-mesh, bands at 23 k-points): 13 to 50 s each on 16 vCPUs, summing to 76 s.", "Together these used 72 vCPU-minutes."]}}